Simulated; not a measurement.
{"formula": "SrAgP", "space_group": "P6_3/mmc", "property": "core-level binding energy in X-ray photoemission", "of": {"line": "Sr 3d5/2"}, "method": {"name": "HSE06 without the valence electrons' spin–orbit coupling, with a core electron taken out of one atom in a supercell of 54 atoms, and the valence electrons relaxed (ΔSCF)", "program": "dft", "known_error": "In our tests without moments, this calculation in HSE06 put 15 measured lines of elements past Ti too low by 0.4 to 2.8 eV, so only differences between one element's crystals should be set against measurements."}, "notes": ["The hole leaves the supercell charged. The DFT code adds 0.18 eV for its periodic images, with the electrons' permittivity of 8.0 to 12.5 that it gives in r²SCAN.", "Counted from the valence band's top, an energy tells as much of that top as of the atom's charge, and a spectrum that is counted from the Fermi level would lie higher.", "The energies are the calculation's own, with no measured line to set their scale. In the supercell, the DFT code's search for a lower state of the electrons was off. Satellites, vibrations and surfaces are left out."], "structure": {"cell": {"a": 4.407, "c": 8.318}, "sites": [["Sr", "2a", 0, 0, 0], ["Ag", "2c", "1/3", "2/3", 0.25], ["P", "2d", "1/3", "2/3", 0.75]], "relaxed_in": "r²SCAN", "starting_structure": "a measured one from the Crystallography Open Database"}, "values": {"binding_energy_from_the_valence_band_top_eV": 132.72, "counted_from": "the valence band's top"}, "ground_state": {"method": "r²SCAN", "program": "dft", "energy_above_hull_meV_per_atom": 0, "magnetic_order": "none"}, "notes_on_the_results": {"notes": ["The same calculation in plain r²SCAN gives 134.31 eV. Part of that difference is the core's own, and alike in all of the element's crystals.", "The remaining notes are on the crystal's structure and ground state.", "At its size, the gap in r²SCAN is typically 20 to 40% too narrow, by our tests, and can be under half the real one."]}, "run_times": {"this_property": ["HSE06 single point (6 atoms, 54 k-points): 14 s on 16 vCPUs (AMD EPYC).", "r²SCAN DFPT permittivity and Born charges with their ground state (6 atoms, 320 k-points, 600-point non-uniform k-mesh for the field's response in a reduced basis): 1.7 min on 16 vCPUs (AMD EPYC).", "pydefect, image-charge correction: 2 s on 4 vCPUs (AMD EPYC).", "HSE06 ΔSCF core-level binding energy from a ground state and a spin-polarised core-hole run (54 atoms, 6 k-points): 18 min on 32 vCPUs (AMD EPYC).", "r²SCAN single point (6 atoms, 54 k-points): 2 s on 4 vCPUs (AMD EPYC).", "r²SCAN ΔSCF core-level binding energy from a ground state and a spin-polarised core-hole run (54 atoms, 6 k-points): 42 s on 16 vCPUs (AMD EPYC).", "Together these used 10 vCPU-hours."]}}